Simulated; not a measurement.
{"formula": "Li2CrZr2S6", "space_group": "C2/m", "property": "band gap", "method": {"name": "HSE06, without phonons or spin–orbit coupling", "program": "dft", "known_error": "In our tests HSE06 left no gap in two magnets that are measured to have one of about 1 eV or more."}, "notes": ["The calculation keeps the crystal's symmetry, so it could miss a gap that needs orbitals or charges to order, or atoms to pair.", "The remaining notes are on the crystal's structure and ground state.", "Without a U, r²SCAN can turn an insulating sulfide or selenide with moments into a metal, as r²SCAN did GaV₄S₈ in our tests, though most such metals had no gap in HSE06 either.", "r²SCAN can give a metal moments that are too large, or that the real one lacks, and can choose the wrong order."], "structure": {"cell": {"a": 6.211, "b": 10.734, "c": 6.517, "beta": 108.16}, "sites": [["Li", "4g", 0, 0.1671, 0], ["Cr", "2c", 0, 0, 0.5], ["Zr", "4h", 0, 0.3347, 0.5], ["S", "4i", 0.2358, 0, 0.2636], ["S", "8j", 0.2361, 0.1597, 0.736]], "relaxed_in": "r²SCAN", "starting_structure": "a calculated one from the Alexandria database"}, "values": {"band_gap_eV": 0.0}, "ground_state": {"method": "r²SCAN", "program": "dft", "energy_above_hull_meV_per_atom": 32, "band_gap_eV": 0.0, "magnetic_order": "antiferromagnetic"}, "notes_on_the_results": {"notes": ["The remaining notes are on the crystal's structure and ground state.", "The ground state's Fermi level lies about 0.6 eV above a gap of about 1.2 eV, with 2 electrons between them for every 22 atoms."]}, "run_times": {"this_property": ["HSE06 single point with band energies (22 atoms, 45 k-points, bands at 10 k-points, spin-polarised): 93 s on 32 vCPUs (Intel Xeon).", "PBEsol+U single point, 2 runs (22 atoms, 9 k-points, spin-polarised): 10 to 12 s each on 4 vCPUs (Intel Xeon).", "PBEsol+U search for the lowest filling of the orbitals (22 atoms, 9 k-points, spin-polarised, light settings): 2.5 min on 4 vCPUs (Intel Xeon).", "HSE06 single point (22 atoms, 45 k-points, spin-polarised): 49 s on 32 vCPUs (Intel Xeon).", "Together these used 87 vCPU-minutes."]}}